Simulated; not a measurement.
{"formula": "C13H14CdCl2N2", "space_group": "P2/c", "property": "band gap under pressure", "method": {"name": "r²SCAN+rVV10, from cells of slightly less and more volume with the shape and atoms relaxed, at 0 K", "program": "dft", "known_error": "In our tests of r²SCAN on nine mostly stiff crystals without moments, the gap's dE/d ln V was on average 1.0 eV from the measured one and its dE/dP 7 meV per GPa, though a soft crystal's error per GPa can be many times that."}, "notes": ["Its molecules, chains or layers are only weakly bound to one another, so the modulus, and any slope per GPa, is rough.", "The remaining notes are on the crystal's structure and ground state.", "The gap in r²SCAN+rVV10 is typically 20 to 30% too narrow, by our tests."], "caution": "Some of these results are doubtful; see the notes after them.", "structure": {"cell": {"a": 13.429, "b": 4.2, "c": 12.001, "beta": 109.1}, "sites": [["N", "4g", 0.1489, 0.2122, 0.203], ["H", "4g", 0.1197, 0.2946, 0.1184], ["H", "4g", 0.1728, 0.4044, 0.2571], ["H", "4g", 0.1901, 0.0957, 0.5308], ["H", "4g", 0.2928, 0.0291, 0.4051], ["H", "4g", 0.339, 0.4617, 0.5509], ["H", "4g", 0.4444, 0.3245, 0.9249], ["H", "4g", 0.4833, 0.2295, 0.173], ["Cd", "2e", 0, 0.0804, 0.25], ["C", "2f", 0.5, 0.3848, 0.25], ["C", "4g", 0.2336, 0.0034, 0.7159], ["C", "4g", 0.2464, 0.1458, 0.6169], ["C", "4g", 0.3038, 0.0756, 0.8273], ["C", "4g", 0.331, 0.3488, 0.6289], ["C", "4g", 0.3886, 0.2763, 0.8379], ["C", "4g", 0.4045, 0.4131, 0.739], ["Cl", "4g", 0.0746, 0.3736, 0.9]], "relaxed_in": "r²SCAN+rVV10", "starting_structure": "a measured one from the Crystallography Open Database"}, "values": {"gap_slope_with_pressure_meV_per_GPa": null, "gap_slope_with_log_volume_eV": null, "least_direct_gap_slope_with_log_volume_eV": 2.35, "hydrostatic_bulk_modulus_GPa": 16.9}, "ground_state": {"method": "r²SCAN+rVV10", "program": "dft", "energy_above_hull_meV_per_atom": 133, "band_gap_eV": 3.1, "magnetic_order": "none"}, "notes_on_the_results": {"notes": ["With 2% less and more volume (steps of 0.02 in ln V), and the shape and atoms relaxed, the pressure changes by +0.36 and −0.31 GPa, which is a bulk modulus of 16.9 GPa. Each 1% of volume changes a by 0.17%, b by 0.13% and c by 0.60%, and the angles too.", "The r²SCAN+rVV10 gap changes by −87 meV when squeezed and by +24 meV when stretched. Those make no single slope. The squeezed side alone gives a dE/d ln V of 4.35 eV and the stretched side 1.20, and neither counts as a result.", "The least direct gap changes by −46 meV when squeezed and by +48 meV when stretched, so its dE/d ln V is 2.35 eV and its dE/dP is −139.7 meV per GPa."]}, "run_times": {"this_property": ["r²SCAN+rVV10 relaxation in a fixed cell, 9 runs (64 atoms, 60 k-points): from 20 s (1 step) to 54 s (7 steps) on 16 vCPUs (AMD EPYC), summing to 5.3 min.", "r²SCAN+rVV10 single point with band energies, 3 runs (64 atoms, 18 k-points, bands at 52 k-points): 21 to 50 s each on 16 vCPUs, summing to 95 s.", "Together these used 1.8 vCPU-hours."]}}